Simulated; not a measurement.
{"formula": "Ti3TaZn2", "space_group": "Pmmm", "property": "Bader charges", "method": {"name": "r²SCAN, with Bader's analysis of the density", "program": "our DFT code", "known_error": "In our tests on over 100 crystals, our DFT code's and VASP's mean charges of an element differed by 0.01 e in the median, and by about 0.3 e at most, in perchlorates, where our DFT code's match a calculation with all the electrons."}, "notes": ["A Bader charge is not an oxidation state: in a salt it's usually smaller, and in an alloy it also counts how the atoms share the space.", "Our own script averages the atoms' charges, and gives any maximum of the density on a bond between two like atoms of a non-metal or metalloid to those atoms.", "Electrons between the atoms, as in an electride, count as an atom's unless the density has a maximum there.", "The values leave out spin–orbit coupling.", "The remaining notes are on the crystal's structure and ground state.", "r²SCAN can give a metal moments that are too large, or that the real one lacks, and can choose the wrong order."], "values": {"mean_charges_e": {"Ti": 1.01, "Ta": -0.9, "Zn": -1.06}, "mean_basin_volumes_Å3": {"Ti": 12.1, "Ta": 22.7, "Zn": 19.0}}, "structure": {"cell": {"a": 2.973, "b": 3.495, "c": 9.326}, "sites": [["Ti", "1a", 0, 0, 0], ["Ti", "2q", 0, 0, 0.3252], ["Ta", "1h", 0.5, 0.5, 0.5], ["Zn", "2t", 0.5, 0.5, 0.1652]], "relaxed_in": "r²SCAN", "starting_structure": "a calculated one from the Alexandria database"}, "ground_state": {"method": "r²SCAN", "program": "our DFT code", "energy_above_hull_meV_per_atom": 36, "magnetic_order": "antiferromagnetic"}, "notes_on_the_results": {"notes": ["The remaining notes are on the crystal's structure and ground state.", "The crystal's relaxation began in space group P4/mmm with 6 atoms in the primitive cell, and didn't keep that symmetry."]}, "run_times": {"this_property": ["Our DFT code, r²SCAN single point with Bader charges (12 atoms, 512 k-points, spin-polarised): 32 s on 16 vCPUs (AMD EPYC)."]}}